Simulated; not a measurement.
{"formula": "SrZnSbF", "space_group": "P4/nmm", "property": "orbital make-up of the electronic states", "method": {"name": "r²SCAN, with Löwdin's projections of the states", "program": "our DFT code", "known_error": "In our tests on 61 crystals, our DFT code and VASP agreed within 0.05 eV on a centre and 1 point on a share nine times in ten, but another choice of orbitals often changes a share by 10 to 60% of itself, and typically moves a centre by 0.1 eV, or by 0.3 for an early metal's d and 0.7 for a metal's p."}, "notes": ["Our DFT code projects the states on free atoms' orbitals, made orthogonal by Löwdin's method, and our own script averages over energy, so counts and shares are approximate.", "A shell's centre is the mean energy of the middle 80% of its filled states, over all its element's atoms, and its marks are the means around their 10% and 90% points. Its count includes its share of the bonds, so a formally empty shell has one too.", "What a shell has below the lowest energy that is counted, as in the 2s bands of N, O and F, is left out, so its count can be short.", "In our tests against measurement (in arXiv:1505.05245 and arXiv:2007.11150), r²SCAN put the d states of Zn and Cd 1.6 to 3.2 eV too high.", "Energies are from the valence-band top, and states are counted down to −12 eV, or −17 for Zn 3d and Sb 5s. A shell may have gaps between its marks, so its centre is a mean and needn't be a level. Weight in a distant band can pull a mark far out, and the centre too.", "The shares of the highest filled and the lowest empty state are means over any states that are degenerate with them. Those within 0.3 eV can differ, since a flatter band nearby can outweigh that state.", "The empty d shell of Sr is projected on for the shares, and not for the counts.", "The d shell of Sr is wide enough to take in part of the neighbours' states, so its weight in the filled states can be too high.", "These states are calculated without spin–orbit coupling, which would split Sb 5p, and could mix or swap the make-up of the band edges.", "The remaining notes are on the crystal's structure and ground state.", "With spin–orbit coupling a gap in r²SCAN is usually too narrow, so it needn't be nearer the real one than the gap without."], "caution": "Some of these results are doubtful; see the notes after them.", "values": {"filled_shells": {"Zn 3d": {"electrons_per_atom": 10.0, "centre_eV": -7.62, "lower_mark_eV": -7.8, "upper_mark_eV": -7.4}, "Sb 5s": {"electrons_per_atom": 1.8, "centre_eV": -9.36, "lower_mark_eV": -10.6, "upper_mark_eV": -5.2}, "Sb 5p": {"electrons_per_atom": 4.7, "centre_eV": -2.5, "lower_mark_eV": -5.3, "upper_mark_eV": -0.8}, "F 2p": {"electrons_per_atom": 5.8, "centre_eV": -6.62, "lower_mark_eV": -7.0, "upper_mark_eV": -6.2}}, "shares_within_0.3_eV_of_the_valence_band_top_percent": {"Sb 5p": 85, "Sr 4d": 9, "Zn 3d": 3, "Sb 5s": 1, "F 2p": 1, "the rest": 3}, "shares_within_0.3_eV_of_the_conduction_band_bottom_percent": {"Sr 4d": 8, "Sb 5p": 4, "Zn 3d": 1, "the rest": 87}, "shares_of_the_highest_filled_state_percent": {"Sb 5p": 86, "Sr 4d": 9, "Zn 3d": 3, "F 2p": 1, "the rest": 1}, "shares_of_the_lowest_empty_state_percent": {"Sr 4d": 10, "Zn 3d": 1, "the rest": 90}}, "structure": {"origin_choice": 2, "cell": {"a": 4.295, "c": 9.472}, "sites": [["Sr", "2c", 0.25, 0.25, 0.3619], ["Zn", "2a", 0.75, 0.25, 0], ["Sb", "2c", 0.25, 0.25, 0.8228], ["F", "2b", 0.75, 0.25, 0.5]], "relaxed_in": "r²SCAN", "starting_structure": "a calculated one from the Materials Project"}, "ground_state": {"method": "r²SCAN", "program": "our DFT code", "energy_above_hull_meV_per_atom": 0, "magnetic_order": "none"}, "notes_on_the_results": {"notes": ["The rest of the states lies in shells that aren't named, such as most elements' outer s, or in no orbital, as between the atoms. At the conduction-band bottom it is so large that the named shells are a poor description. Most metals' empty p shells aren't projected on, so their neighbours' counts and shares take in part of that weight.", "The remaining notes are on the crystal's structure and ground state.", "In r²SCAN, a gap as narrow as this crystal's is often half the real one, or less."]}, "run_times": {"this_property": ["Our DFT code, r²SCAN single point with density of states, 2 runs (8 atoms, 147 k-points, 1,014-point k-mesh for the density of states): 5 to 11 s each on 16 vCPUs (AMD EPYC).", "Of these, the runs added for the analysis of the shells used 2.9 vCPU-minutes.", "Of these, the runs added for the analysis of the band edges used 80 vCPU-seconds."]}}